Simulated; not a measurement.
{"formula": "Fe6Ga2C", "space_group": "P4/mmm", "property": "electric field gradients and quadrupole couplings", "method": {"name": "r²SCAN", "program": "dft", "known_error": "In our tests on 74 crystals, none a known magnet or with a U, 83 quadrupole couplings lay typically 10% from the measured ones, but small ones can be far off, and in four salts with nearly degenerate d orbitals Fe's Mössbauer splittings were mostly 1.6 to 3 times too large."}, "notes": ["The gradients are for atoms at rest. Vzz is the tensor's principal value of largest size. A coupling is the size of eQVzz/h, for the isotope's tabulated quadrupole moment Q (Stone, IAEA, INDC(NDS)-0833, 2021). A site's number counts its element's sites in the structure's order.", "The gradients are those of the magnetic state, whose order, uneven filling of the orbitals or slight distortion can give a site a gradient or an asymmetry that the structure's symmetry forbids. Where it makes a site's atoms differ, the largest is given. An NQR line leaves out the hyperfine field of that order, which would split it.", "The remaining notes are on the crystal's structure and ground state.", "r²SCAN puts the magnetic metals Cr, Fe and Co too low in energy beside many of their compounds, so one that has been made can seem unstable, most of all where that element is among its competing phases.", "r²SCAN can give a metal moments that are too large, or that the real one lacks, and can choose the wrong order."], "caution": "Some of these results are doubtful; see the notes after them.", "values": {"sites": {"Fe1": {"Vzz_1e21_V_per_m2": -6.25, "asymmetry": 0.38}, "Fe2": {"Vzz_1e21_V_per_m2": -10.5, "asymmetry": 0.59}, "Fe3": {"Vzz_1e21_V_per_m2": -5.94, "asymmetry": 0.0}, "Ga": {"Vzz_1e21_V_per_m2": 1.88, "asymmetry": 0.0, "Vzz_axis": "along c", "isotope": "69Ga", "quadrupole_coupling_size_MHz": 7.77, "highest_NQR_line_MHz": 3.89}, "C": {"Vzz_1e21_V_per_m2": -0.42, "asymmetry": 0.0}}}, "structure": {"cell": {"a": 3.861, "c": 7.021}, "sites": [["Fe", "2e", 0, 0.5, 0.5], ["Fe", "2f", 0, 0.5, 0], ["Fe", "2g", 0, 0, 0.2769], ["Ga", "2h", 0.5, 0.5, 0.2541], ["C", "1a", 0, 0, 0]], "relaxed_in": "r²SCAN", "starting_structure": "a calculated one from the Materials Project"}, "ground_state": {"method": "r²SCAN", "program": "dft", "energy_above_hull_meV_per_atom": 105, "magnetic_order": "ferrimagnetic"}, "notes_on_the_results": {"notes": ["By Löwdin's projections, Ga's p orbital along the axis of Vzz holds 0.86 electrons, and the two across it 0.95 each on average. These counts move charge from anions to cations, so they compare only between sites with like neighbours, and to about 0.03 electron. In our tests an imbalance of under 0.2 electron followed the gradient poorly.", "At Fe1, Fe2, Fe3 and C, a coarser mesh of k-points may change the gradient by up to a quarter, or by 0.04 × 10²¹ V/m² where it is small.", "The remaining notes are on the crystal's structure and ground state.", "Against the structure on which the magnetic orders were first compared, the lowest one's relaxation strains the crystal by up to 3.4%."]}, "run_times": {"this_property": ["r²SCAN single point with electric field gradients, 2 runs (9 atoms, spin-polarised): 45 s (1,728 k-points) and 67 s (3,600 k-points) on 16 vCPUs (AMD EPYC).", "r²SCAN single point (9 atoms, 810 k-points, spin-polarised): 79 s on 4 vCPUs (AMD EPYC).", "Together these used 35 vCPU-minutes."]}}